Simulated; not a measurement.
{"formula": "K3Mo10O30", "space_group": "C2/m", "property": "sound speeds, the Debye temperature, and rough estimates of the thermal conductivity", "method": {"name": "Christoffel's equation for sound, starting from the crystal as relaxed in vdW-DF-cx", "program": "VASP 6.6.1", "run_in": "vdW-DF-cx", "by_quantity": ["Debye temperature, longitudinal speed of sound, transverse speed of sound: vdW-DF-cx, from the elastic constants"], "in_general": "The elastic constants, from strained cells in the ground state's own method, give the speeds and the Debye temperature. Cahill's model gives the conductivity of a glass, and Slack's formula a rough one for the crystal, with no scattering calculated and the anharmonicity guessed from Poisson's ratio. In our test on 51 measured crystals, with r²SCAN's elastic constants, Slack's was typically off by a factor of 2.6, either way. The ground state's own program gives the stresses. Our own scripts fit the elastic constants to them, and apply the published formulas."}, "caution": "Some of these results are doubtful; see the notes after them.", "structure": {"cell": {"a": 18.437, "b": 7.553, "c": 9.976, "beta": 118.36}, "sites": [["K", "2a", 0, 0, 0], ["K", "4i", 0.3142, 0, 0.7796], ["Mo", "4i", 0.2753, 0, 0.3262], ["Mo", "8j", 0.0792, 0.2453, 0.4583], ["Mo", "8j", 0.1384, 0.2504, 0.8456], ["O", "4e", 0.25, 0.25, 0], ["O", "4i", 0.0797, 0, 0.4884], ["O", "4i", 0.1418, 0, 0.8303], ["O", "4i", 0.1821, 0, 0.1642], ["O", "4i", 0.2524, 0, 0.4743], ["O", "4i", 0.3447, 0, 0.1891], ["O", "4i", 0.4135, 0, 0.5061], ["O", "8j", 0.0379, 0.2528, 0.6462], ["O", "8j", 0.0885, 0.2817, 0.9496], ["O", "8j", 0.1003, 0.2479, 0.31], ["O", "8j", 0.185, 0.2568, 0.6614]], "relaxed_in": "vdW-DF-cx", "starting_structure": "a measured one from the Crystallography Open Database"}, "values": {"longitudinal_sound_speed_of_a_polycrystal_in_km/s": 4.72, "shear_sound_speed_of_a_polycrystal_in_km/s": 2.85, "Debye_mean_of_the_sound_speeds_in_km/s": 2.83, "highest_sound_speed_in_any_direction_in_km/s": 7.82, "lowest_sound_speed_in_any_direction_in_km/s": 1.99, "acoustic_impedance_of_a_polycrystal_in_MRayl": 20.0, "Debye_temperature_from_the_elastic_constants_in_K": 348, "least_lattice_thermal_conductivity_at_300_K_by_Cahill's_model_in_W/(m_K)": 0.9, "lattice_thermal_conductivity_at_300_K_by_Slack's_formula_in_W/(m_K)": null}, "notes_on_the_results": {"notes": ["Sound, from the elastic constants by VASP's vdW-DF-cx: in a polycrystal 4.72 km/s lengthwise and 2.85 in shear, from a bulk modulus of 48.3 GPa, a shear modulus of 34.4 GPa and a density of 4.23 g/cm³. Its acoustic impedance is 20.0 MRayl.", "The three waves' speeds in km/s are 3.57, 2.56 and 2.45 along a; 7.82, 3.25 and 2.21 along b; 3.95, 2.49 and 2.47 along c. Over all directions they range from 1.99 to 7.82.", "Debye temperature: 348 K, from a mean speed of 2.83 km/s, which is over the single crystal's directions and weights the slowest waves most.", "Cahill's model gives 0.90 W/(m K) at 300 K for the conductivity that its lattice would have as a glass, which is roughly the least that it could have.", "In vdW-DF-cx it is a metal, whose electrons carry and scatter heat, so Slack's estimate is left out.", "A strain moves atoms by up to 0.12 Å, so a constant may depend on the strain's size."]}, "run_times": {"this_calculation": ["The learned potential PET-OMat, finite-difference Hessian to precondition DFT's relaxation, 9 runs (43 atoms): 18 to 27 s each on 4 vCPUs (AMD EPYC), summing to 3.5 min.", "VASP, vdW-DF-cx relaxation in a fixed cell for the elastic constants, 9 runs (43 atoms, 294 k-points): from 2.3 h (4 steps) to 8.6 h (8 steps) on 32 vCPUs, summing to 47 h.", "VASP, vdW-DF-cx single point for the elastic constants (43 atoms, 294 k-points): 54 min on 32 vCPUs (AMD EPYC).", "Together these used 1537 vCPU-hours."]}}